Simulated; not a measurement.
{"material": "amorphous SiO₂/largely crystalline HfO₂ with an oxide layer of 75% Mg and 25% Ga", "family": "dipole layers between amorphous silica and largely crystalline hafnia", "design": {"dopant": "Ga", "codopant": "Mg", "share": 75}, "added_cations_1e14_per_cm2": {"Ga": 1.81, "Mg": 5.44}, "method": "Learned potentials made this structure. NEP89 quenched the two films, and PET-MAD relaxed them, and then, with every mass set to 25 u, melted the middle of the stack at 5000 K, held it at 3200 K for 4.5 ps, cooled it to 1400 K in 9 ps and then to 100 K, and relaxed it. r²SCAN at 500 eV (PAW, Γ point, dipole correction) then relaxed it for up to 12 steps, towards 0.12 eV/Å. Atoms tagged 0 stayed where the potentials put them, and those tagged 2 moved as one body. The undoped stacks' and crystalline oxides' values were calculated beforehand in the DFT code, with the same PAW files. A threshold shift is the vacuum step of a blank, which is the same stack with a layer of HfO₂, less this stack's.", "check_against_measurements": "This method missed its check: for six elements, differences between mean shifts were 0.32 V off, where 0.25 was allowed and predicting no change gives 0.44. That supports a large change's direction, and not its size. The other quantities are unchecked. No measured shift was compared for Ga.", "limits": "There is no silicon channel, gate metal or fixed charge, and the layer was put at the interface by hand. The potentials have no explicit long-range electrostatics. PET-MAD's energies favour large dipoles more than r²SCAN's do, so it probably exaggerates differences between layers. The slab's free faces can set its gap. The melt's height is fixed by an assumed volume for each oxide, which the added thickness mostly repeats.", "note": "This is one small glass. Its step scatters from glass to glass by 0.6 to 1.2 V, depending on the layer, so only the mean of many is a prediction. A state's shares are as the DFT code divides it among the atoms, and another division would give other shares.", "zero_of_the_shifts": "The blank only adds HfO₂ to HfO₂, which should shift nothing, yet its vacuum step lies 0.26 ± 0.05 V from that of the stack with no layer, for an unknown cause. So the zero of these shifts is unsure by about that much, and those from the blank were mostly more negative than the measured ones. This layer's mean shift is negative from the blank and positive from the stack with no layer, so the calculation doesn't show which way it moves a threshold.", "threshold_shift_of_all_cells_V": {"mean": -0.257, "standard_error": 0.077, "cells": 128, "mean_from_the_stack_with_no_layer": 0.007}, "r2SCAN": {"vacuum_step_hafnia_less_silica_eV": -2.183, "slab_gap_eV": 3.867, "highest_filled_state_shares": {"Si": 0.04, "O": 0.95, "Hf": 0.0, "Mg": 0.01, "Ga": 0.0}, "lowest_empty_state_shares": {"Si": 0.0, "O": 0.41, "Hf": 0.59, "Mg": 0.0, "Ga": 0.0}, "threshold_shift_V": 0.1, "largest_force_left_eV_per_angstrom": 0.068, "dopants": {"Ga": {"effective_coordination_number": 3.83, "oxygen_bond_angstrom": 1.852, "share_of_its_oxygens_on_Si": 0.62, "share_of_its_oxygens_on_Hf": 0.5}, "Mg": {"effective_coordination_number": 4.5, "oxygen_bond_angstrom": 2.044, "share_of_its_oxygens_on_Si": 0.75, "share_of_its_oxygens_on_Hf": 0.3}}, "Si_O_Si_bridges": 39, "oxygens_on_one_Si": 18, "O_O_bonds": 0}, "structure_from_the_learned_potentials": {"cell_angstrom": [10.5, 10.5, 28.0], "elements": "Si Si Si O O Si O Si O O O O O Si O Si O Si O O O Si O O Si O O O O O Si Si Si O Si Si O Si O O O O Si O Si O O O O O Si Si O O O Si Si O O O Si O O Si O O O O O O O O Hf O O O Hf O O O O O O O O O O O Hf Hf O O O O Hf O Hf Hf Hf Hf Hf O O O O Hf O Hf O Hf Hf O O O O Hf O O Hf O Hf Hf Hf O O Hf Hf O Hf Hf O O O O Hf O O O O O O O O O O O Mg Mg Ga Ga Mg Mg O O O Mg O Mg O O O", "tags": "10000010011110101010001000001111110011000001101000111111111011110110100012221221221222211111122111212121121212221121112221122111221221211122122111111111111111111", "positions_angstrom": [[4.555, 6.768, 11.812], [4.351, 6.326, 8.698], [2.448, 8.462, 7.849], [2.838, 4.144, 6.009], [7.627, 9.33, 5.151], [5.653, 1.527, 7.598], [5.011, 0.861, 8.9], [7.677, 0.293, 5.846], [6.146, 0.677, 6.279], [0.147, 5.814, 13.544], [5.769, 6.045, 12.563], [4.162, 6.277, 10.319], [3.51, 9.809, 13.328], [7.079, 5.138, 5.951], [7.879, 10.375, 11.367], [1.261, 4.443, 6.259], [1.176, 4.127, 11.881], [0.442, 7.311, 6.2], [5.091, 8.367, 11.855], [1.574, 8.473, 6.466], [0.241, 3.421, 5.458], [9.214, 2.897, 5.774], [10.149, 7.124, 10.824], [8.537, 1.519, 5.115], [8.112, 7.9, 5.781], [5.745, 7.101, 8.54], [7.882, 7.853, 7.402], [10.353, 6.924, 7.65], [9.584, 5.084, 9.387], [7.678, 1.579, 13.411], [0.631, 8.45, 10.593], [9.315, 0.443, 10.9], [8.959, 5.984, 10.59], [1.599, 5.676, 9.795], [7.291, 6.694, 8.391], [4.309, 4.074, 6.687], [5.514, 0.534, 12.17], [7.015, 0.256, 12.684], [3.362, 9.729, 8.197], [4.557, 2.524, 7.0], [8.149, 4.062, 5.39], [8.451, 0.153, 7.263], [8.473, 1.536, 8.132], [10.262, 9.765, 10.417], [3.464, 0.502, 9.283], [7.405, 5.312, 7.543], [1.496, 8.353, 9.222], [3.285, 7.091, 7.763], [7.002, 2.208, 8.202], [9.685, 7.836, 5.347], [4.37, 9.89, 11.994], [9.463, 6.29, 14.664], [7.785, 6.842, 9.892], [3.188, 6.669, 12.695], [9.891, 1.283, 14.997], [6.371, 2.787, 15.848], [9.296, 1.795, 13.556], [9.106, 1.402, 9.618], [2.637, 8.093, 15.287], [4.376, 4.826, 8.122], [0.459, 4.153, 13.329], [8.47, 5.112, 11.763], [9.977, 1.129, 12.225], [0.41, 5.712, 8.704], [0.984, 4.418, 7.878], [2.495, 1.772, 9.377], [3.485, 10.212, 10.707], [9.368, 2.627, 7.372], [7.057, 9.574, 13.755], [7.318, 6.586, 5.217], [1.026, 5.926, 5.621], [5.529, 4.662, 5.762], [1.251, 9.913, 18.794], [3.84, 6.379, 21.063], [6.327, 1.133, 22.822], [3.84, 9.879, 21.064], [6.618, 2.804, 18.824], [6.37, 6.38, 20.865], [1.122, 6.375, 20.886], [5.324, 3.137, 17.154], [6.326, 4.63, 22.819], [3.528, 1.125, 22.882], [7.781, 1.108, 18.897], [8.767, 8.127, 22.885], [1.082, 4.626, 22.842], [6.327, 8.136, 22.815], [9.096, 2.872, 21.07], [7.759, 2.655, 16.795], [6.406, 9.819, 18.68], [3.96, 7.882, 16.643], [5.233, 4.592, 19.295], [10.452, 6.363, 17.593], [5.299, 6.134, 17.205], [6.369, 9.886, 20.861], [2.379, 6.376, 22.465], [7.932, 6.381, 17.143], [1.514, 6.574, 18.769], [9.286, 4.683, 17.493], [10.214, 1.124, 21.365], [9.133, 1.022, 17.395], [7.62, 9.877, 22.45], [2.793, 6.203, 17.188], [1.124, 9.877, 20.884], [0.031, 2.724, 17.133], [10.422, 4.371, 19.201], [2.378, 2.875, 22.465], [7.714, 4.527, 18.818], [10.211, 4.624, 21.368], [4.855, 9.824, 17.133], [7.62, 6.377, 22.452], [2.379, 9.876, 22.466], [9.096, 9.875, 21.068], [5.276, 8.089, 19.179], [2.417, 0.927, 15.851], [6.371, 2.875, 20.862], [1.35, 2.875, 18.785], [2.511, 0.992, 18.641], [10.442, 1.169, 19.184], [7.619, 2.873, 22.451], [3.527, 8.126, 22.882], [4.958, 4.629, 21.346], [3.884, 4.66, 17.782], [6.612, 6.448, 18.77], [1.124, 2.87, 20.883], [3.842, 2.878, 21.066], [9.267, 8.091, 17.375], [3.885, 1.252, 17.067], [2.451, 4.689, 19.193], [4.957, 8.13, 21.344], [4.959, 1.129, 21.345], [1.403, 3.495, 14.458], [1.083, 8.128, 22.842], [8.766, 4.623, 22.883], [0.033, 8.185, 19.245], [10.212, 8.127, 21.367], [5.228, 1.172, 19.083], [2.492, 8.395, 18.334], [7.734, 9.94, 16.936], [1.083, 1.128, 22.842], [8.769, 1.123, 22.884], [7.901, 6.413, 14.133], [9.097, 6.376, 21.073], [3.526, 4.628, 22.88], [6.447, 4.077, 14.897], [7.761, 8.208, 18.841], [9.512, 3.382, 13.4], [6.513, 7.741, 13.449], [1.449, 6.132, 11.743], [1.068, 2.11, 15.542], [2.548, 8.287, 13.507], [6.591, 6.098, 15.668], [7.22, 4.786, 13.12], [9.462, 4.93, 15.556], [2.771, 3.079, 17.24], [9.718, 7.69, 15.429], [1.744, 3.504, 9.991], [5.679, 1.352, 15.549], [6.244, 9.852, 15.517], [10.373, 9.897, 17.283], [1.41, 8.304, 11.996], [5.595, 7.865, 15.315]]}, "structure_after_r2SCAN": {"cell_angstrom": [10.5, 10.5, 28.0], "elements": "Si Si Si O O Si O Si O O O O O Si O Si O Si O O O Si O O Si O O O O O Si Si Si O Si Si O Si O O O O Si O Si O O O O O Si Si O O O Si Si O O O Si O O Si O O O O O O O O Hf O O O Hf O O O O O O O O O O O Hf Hf O O O O Hf O Hf Hf Hf Hf Hf O O O O Hf O Hf O Hf Hf O O O O Hf O O Hf O Hf Hf Hf O O Hf Hf O Hf Hf O O O O Hf O O O O O O O O O O O Mg Mg Ga Ga Mg Mg O O O Mg O Mg O O O", "tags": "10000010011110101010001000001111110011000001101000111111111011110110100012221221221222211111122111212121121212221121112221122111221221211122122111111111111111111", "positions_angstrom": [[4.537, 6.715, 11.795], [4.351, 6.326, 8.698], [2.448, 8.462, 7.849], [2.838, 4.144, 6.009], [7.627, 9.33, 5.151], [5.653, 1.527, 7.598], [5.031, 0.845, 8.903], [7.677, 0.293, 5.846], [6.146, 0.677, 6.279], [0.197, 5.635, 13.478], [5.743, 5.952, 12.519], [4.14, 6.236, 10.308], [3.528, 9.745, 13.314], [7.079, 5.138, 5.951], [7.862, 10.26, 11.286], [1.261, 4.443, 6.259], [1.308, 4.032, 11.823], [0.442, 7.311, 6.2], [5.086, 8.302, 11.82], [1.574, 8.473, 6.466], [0.241, 3.421, 5.458], [9.214, 2.897, 5.774], [10.151, 7.041, 10.856], [8.537, 1.519, 5.115], [8.112, 7.9, 5.781], [5.745, 7.101, 8.54], [7.882, 7.853, 7.402], [10.353, 6.924, 7.65], [9.583, 5.057, 9.35], [7.742, 1.441, 13.351], [0.62, 8.375, 10.569], [9.302, 0.317, 10.817], [8.953, 5.916, 10.569], [1.593, 5.674, 9.784], [7.291, 6.694, 8.391], [4.309, 4.074, 6.687], [5.542, 0.448, 12.172], [7.047, 0.129, 12.632], [3.362, 9.729, 8.197], [4.557, 2.524, 7.0], [8.149, 4.062, 5.39], [8.451, 0.153, 7.263], [8.473, 1.536, 8.132], [10.192, 9.63, 10.27], [3.482, 0.492, 9.275], [7.405, 5.312, 7.543], [1.53, 8.303, 9.23], [3.285, 7.091, 7.763], [7.002, 2.208, 8.202], [9.685, 7.836, 5.347], [4.38, 9.832, 11.972], [9.485, 6.068, 14.569], [7.791, 6.81, 9.896], [3.174, 6.63, 12.681], [9.946, 1.094, 14.895], [6.396, 2.563, 15.722], [9.365, 1.622, 13.46], [9.104, 1.37, 9.616], [2.652, 8.002, 15.252], [4.376, 4.826, 8.122], [0.566, 3.987, 13.249], [8.47, 4.99, 11.708], [10.024, 0.9, 12.158], [0.406, 5.71, 8.693], [0.984, 4.418, 7.878], [2.522, 1.764, 9.351], [3.497, 10.199, 10.7], [9.368, 2.627, 7.372], [7.105, 9.424, 13.68], [7.318, 6.586, 5.217], [1.026, 5.926, 5.621], [5.529, 4.662, 5.762], [1.287, 9.66, 18.672], [3.887, 6.117, 20.94], [6.374, 0.871, 22.7], [3.887, 9.617, 20.942], [6.649, 2.555, 18.698], [6.417, 6.118, 20.743], [1.17, 6.113, 20.764], [5.363, 2.918, 17.028], [6.374, 4.368, 22.697], [3.575, 0.863, 22.76], [7.827, 0.875, 18.783], [8.814, 7.865, 22.763], [1.129, 4.364, 22.72], [6.374, 7.874, 22.693], [9.144, 2.61, 20.948], [7.784, 2.398, 16.659], [6.446, 9.573, 18.562], [3.989, 7.66, 16.557], [5.264, 4.342, 19.174], [10.48, 6.105, 17.485], [5.328, 5.893, 17.086], [6.416, 9.624, 20.739], [2.426, 6.114, 22.343], [7.958, 6.136, 17.033], [1.544, 6.318, 18.646], [9.318, 4.432, 17.375], [10.262, 0.862, 21.243], [9.172, 0.773, 17.28], [7.667, 9.615, 22.328], [2.813, 5.969, 17.056], [1.171, 9.615, 20.762], [0.072, 2.486, 17.028], [10.465, 4.119, 19.085], [2.426, 2.613, 22.343], [7.747, 4.272, 18.695], [10.259, 4.362, 21.246], [4.878, 9.595, 17.04], [7.667, 6.115, 22.33], [2.426, 9.614, 22.344], [9.144, 9.613, 20.946], [5.309, 7.834, 19.053], [2.434, 0.703, 15.748], [6.419, 2.613, 20.74], [1.394, 2.62, 18.672], [2.544, 0.73, 18.521], [10.485, 0.916, 19.07], [7.667, 2.611, 22.329], [3.574, 7.864, 22.759], [5.005, 4.367, 21.224], [3.91, 4.429, 17.662], [6.642, 6.191, 18.646], [1.171, 2.608, 20.761], [3.89, 2.616, 20.944], [9.3, 7.842, 17.274], [3.917, 1.015, 16.936], [2.491, 4.45, 19.078], [5.004, 7.868, 21.222], [5.007, 0.867, 21.223], [1.49, 3.333, 14.4], [1.13, 7.866, 22.72], [8.813, 4.361, 22.761], [0.071, 7.931, 19.126], [10.26, 7.865, 21.245], [5.268, 0.936, 18.966], [2.531, 8.14, 18.256], [7.754, 9.699, 16.839], [1.131, 0.866, 22.72], [8.817, 0.861, 22.762], [7.924, 6.226, 14.051], [9.144, 6.114, 20.951], [3.573, 4.366, 22.758], [6.465, 3.865, 14.786], [7.792, 7.955, 18.739], [9.639, 3.19, 13.263], [6.574, 7.595, 13.366], [1.458, 6.063, 11.73], [1.113, 1.909, 15.424], [2.532, 8.249, 13.477], [6.599, 5.881, 15.551], [7.164, 4.649, 12.999], [9.476, 4.699, 15.444], [2.815, 2.832, 17.148], [9.758, 7.456, 15.346], [1.802, 3.507, 9.917], [5.691, 1.128, 15.435], [6.254, 9.639, 15.426], [10.398, 9.648, 17.171], [1.385, 8.29, 11.985], [5.615, 7.666, 15.218]]}, "run_times": ["melt and quench of 2 cells with the learned potential PET-MAD, 64 runs (161 atoms): 2,047 to 5,762 s each on 4 vCPUs (AMD EPYC, Intel Xeon).", "r²SCAN relaxation, 128 runs (161 atoms): 95 to 1,109 s each on 16 vCPUs (AMD EPYC, Intel Xeon).", "HSE06 single point, 4 runs (161 atoms): 437 to 727 s each on 16 vCPUs (AMD EPYC, Intel Xeon)."]}